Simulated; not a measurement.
{"formula": "La4BiTe2Se", "space_group": "P2/m", "property": "relaxed structure and formation energy", "method": {"name": "r²SCAN+rVV10", "program": "dft"}, "notes": ["A learned potential took the relaxation's first steps, and DFT finished it. No distortion of lower symmetry was looked for, except any that an order of spins or orbitals brings, so the crystal may be unstable against one.", "The values with spin–orbit coupling rest on a further run, with no atom moved. All the others leave it out.", "The hull is built from a list of measured and predicted phases of these elements, in the same method. Most of those were relaxed by a learned potential and then loosely by DFT, which in a few left the potential's cell as it was.", "Without spin–orbit coupling, which lowers free atoms of Tl, Pb, Bi and Po, the cohesive energy is too high.", "The states at the Fermi level are averaged over about 0.1 eV.", "A label such as La1 counts that element's sites, in the structure's order.", "Our list of phases has no other structure of this formula, so none was compared."], "values": {"formation_energy_eV_per_atom": -1.807, "energy_above_hull_meV_per_atom": 22, "cohesive_energy_eV_per_atom": 5.2, "band_gap_eV": 0.0, "states_at_fermi_level_per_eV_per_atom": 0.51, "unenhanced_sommerfeld_coefficient_mJ_per_K2_per_mol_of_atoms": 1.21, "density_g_per_cm3": 6.91, "volume_Å3_per_atom": 33.01, "magnetic_order": "none", "formation_energy_with_spin_orbit_eV_per_atom": -1.8, "band_gap_with_spin_orbit_eV": 0.0, "states_at_fermi_level_with_spin_orbit_per_eV_per_atom": 0.52, "dimensions_of_bonding": 3, "is_polar": false, "nearest_neighbours_Å": {"La–Se": 3.09, "La–Te": 3.2, "La–Bi": 3.22}, "neighbours": {"La1": "2 Se at 3.09 Å, 3 Te (1 at 3.20 and 2 at 3.32 Å) and 1 Bi at 3.22 Å", "La2": "1 Se at 3.09 Å, 3 Te (2 at 3.20 and 1 at 3.33 Å) and 2 Bi at 3.22 Å [LaSeTe₃, with angles of 88, 90, 92 and 180°]", "Bi": "6 La at 3.22 Å [octahedron, angles 86 to 94°]", "Te1": "6 La (4 at 3.32 and 2 at 3.33 Å)", "Te2": "6 La at 3.20 Å", "Se": "6 La at 3.09 Å"}, "lowest_mixture_of_other_formulas": [{"formula": "La2BiTe", "space_group": "I4_1/amd", "share_of_atoms": 0.5, "formation_energy_eV_per_atom": -1.598, "structure_is_from": "Alexandria"}, {"formula": "LaSe", "space_group": "Fm-3m", "share_of_atoms": 0.25, "formation_energy_eV_per_atom": -2.274, "structure_is_from": "the Materials Project"}, {"formula": "LaTe", "space_group": "Fm-3m", "share_of_atoms": 0.25, "formation_energy_eV_per_atom": -1.842, "structure_is_from": "the Materials Project"}], "energy_above_that_mixture_meV_per_atom": 22}, "structure": {"cell": {"a": 7.866, "b": 4.519, "c": 7.87, "beta": 109.27}, "sites": [["La", "2m", 0.2685, 0, 0.767], ["La", "2n", 0.2604, 0.5, 0.2421], ["Bi", "1a", 0, 0, 0], ["Te", "1f", 0, 0.5, 0.5], ["Te", "1g", 0.5, 0, 0.5], ["Se", "1e", 0.5, 0.5, 0]], "relaxed_in": "r²SCAN+rVV10", "before_relaxation": {"source": "a calculated one from the Alexandria database", "space_group": "P2/m", "cell": {"a": 7.892, "b": 4.536, "c": 7.896, "beta": 109.25}, "sites": [["La", "2m", 0.2684, 0, 0.7665], ["La", "2n", 0.2611, 0.5, 0.2429], ["Bi", "1a", 0, 0, 0], ["Te", "1f", 0, 0.5, 0.5], ["Te", "1g", 0.5, 0, 0.5], ["Se", "1e", 0.5, 0.5, 0]]}}, "notes_on_the_results": {"notes": ["Through its 3 Te and 2 Se, La1 shares edges with 8 La, and corners with 9 La (La–Se/Te–La 90 to 180°). Through its 3 Te and 1 Se, La2 shares edges with 5 La, and corners with 10 La (La–Se/Te–La 90 to 180°). That count leaves out Bi.", "The formation energy is relative to double hcp La, rhombohedral Bi, trigonal Te and trigonal Se.", "No lower state came from starting with parallel or opposed spins."], "on_the_method": {"known_error": "On compounds with a large volume per atom in our tests, it missed measured formation enthalpies by 0.06 eV per atom and volumes by 1.7% on average. Its competing phases and elements may have used any of our builds. Put on one zero, their energies agreed within 0.13 meV per atom in nine of ten, but about one magnetic run in fifty ended in another state."}}, "run_times": {"relaxation_and_ground_state": ["The learned potential PET-MAD, first guess at the structure, which DFT may not use (8 atoms): 16 s on 4 vCPUs (AMD EPYC).", "r²SCAN+rVV10 single point, 2 runs (8 atoms): 16 s (120 k-points, light settings) and 20 s (32 k-points, spin-polarised) on 4 vCPUs (AMD EPYC).", "r²SCAN+rVV10 single point, 9 runs: from 6 s to 14 s (both of those: 8 atoms, 120 k-points, spin-polarised, light settings) on 16 vCPUs (AMD EPYC), summing to 1.7 min.", "r²SCAN+rVV10 relaxation (8 atoms, 128 k-points, 4 steps): 13 s on 16 vCPUs (AMD EPYC).", "r²SCAN+rVV10 single point with band energies (8 atoms, 168 k-points, bands at 249 k-points): 16 s on 16 vCPUs (AMD EPYC).", "r²SCAN+rVV10 single point with density of states (8 atoms, 80 k-points, 640-point k-mesh for the density of states): 12 s on 16 vCPUs (AMD EPYC).", "r²SCAN+rVV10+SOC single point with density of states (8 atoms, 80 k-points, 640-point k-mesh for the density of states): 50 s on 16 vCPUs (AMD EPYC).", "Together these used 55 vCPU-minutes."]}}